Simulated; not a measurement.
{"formula": "GdAu2Zn3", "space_group": "P6/mmm", "property": "orbital make-up of the electronic states", "method": {"name": "r²SCAN, with Löwdin's projections of the states", "program": "our DFT code", "known_error": "In our tests on 61 crystals, our DFT code and VASP agreed within 0.05 eV on a centre and 1 point on a share nine times in ten, but another choice of orbitals often changes a share by 10 to 60% of itself, and typically moves a centre by 0.1 eV, or by 0.3 for an early metal's d and 0.7 for a metal's p."}, "notes": ["Our DFT code projects the states on free atoms' orbitals, made orthogonal by Löwdin's method, and our own script averages over energy, so counts and shares are approximate.", "A shell's centre is the mean energy of the middle 80% of its filled states, over all its element's atoms, and its marks are the means around their 10% and 90% points. Its count includes its share of the bonds, so a formally empty shell has one too.", "In our tests against measurement (in arXiv:1505.05245 and arXiv:2007.11150), r²SCAN put the d states of Zn and Cd 1.6 to 3.2 eV too high.", "r²SCAN puts Gd's filled 4f states about 3 eV too high, and its empty ones too low.", "Energies are from the Fermi level, and states are counted down to −12 eV, or −17 for Gd 5d and Zn 3d. A shell may have gaps between its marks, so its centre is a mean and needn't be a level. Weight in a distant band can pull a mark far out, and the centre too.", "Densities of states are of both spins, and are converged to about 5%, except beside narrow peaks and in dips. Those at the Fermi level are averaged over about 0.1 eV, so beside a steep edge they take in its tail.", "The d shell of Gd is wide enough to take in part of the neighbours' states, so its weight in the filled states and at the Fermi level can be too high.", "These states are calculated without spin–orbit coupling, which would split Au 5d and Gd 4f.", "The remaining notes are on the crystal's structure and ground state.", "r²SCAN can choose the wrong magnetic order in a metal."], "caution": "Some of these results are doubtful; see the notes after them.", "values": {"filled_shells": {"Gd 5d": {"electrons_per_atom": 2.6, "centre_eV": -2.57, "lower_mark_eV": -6.9, "upper_mark_eV": -0.3}, "Gd 4f": {"electrons_per_atom": 7.0, "centre_eV": -5.76, "lower_mark_eV": -5.9, "upper_mark_eV": -5.6}, "Au 5d": {"electrons_per_atom": 9.7, "centre_eV": -5.25, "lower_mark_eV": -6.9, "upper_mark_eV": -3.9}, "Zn 3d": {"electrons_per_atom": 10.0, "centre_eV": -7.64, "lower_mark_eV": -8.2, "upper_mark_eV": -6.8}}, "states_at_the_fermi_level_per_eV_per_atom": 0.42, "mean_states_per_eV_per_atom_in_ranges_from_the_fermi_level": {"−1.5 to 0 eV": 0.38, "−0.3 to 0 eV": 0.42, "0 to 0.3 eV": 0.38, "0 to 1.5 eV": 0.96}, "shares_at_the_fermi_level_percent": {"Gd 5d": 38, "Au 5d": 6, "Gd 4f": 2, "Zn 3d": 1, "the rest": 52}, "states_at_the_fermi_level_per_eV_per_atom_of_its_element": {"Gd 5d": 0.96, "Gd 4f": 0.062, "Au 5d": 0.075, "Zn 3d": 0.008}}, "structure": {"cell": {"a": 5.331, "c": 4.419}, "sites": [["Gd", "1a", 0, 0, 0], ["Au", "2c", "1/3", "2/3", 0], ["Zn", "3g", 0.5, 0, 0.5]], "relaxed_in": "r²SCAN", "starting_structure": "a calculated one from the Open Quantum Materials Database"}, "ground_state": {"method": "r²SCAN", "program": "our DFT code", "energy_above_hull_meV_per_atom": 0, "magnetic_order": "ferromagnetic", "kind_of_order_is_decided_in_this_method": false}, "notes_on_the_results": {"notes": ["Within 1.5 eV of the Fermi level the density of states, per eV and atom and averaged over about 0.1 eV, is highest (4.29) at +1.40 eV. Within 1.5 eV of the Fermi level it is lowest (0.29) at the lower end of that range.", "The rest of the states lies in shells that aren't named, such as most elements' outer s, or in no orbital, as between the atoms. At the Fermi level it is so large that the named shells are a poor description. Most metals' empty p shells aren't projected on, so their neighbours' counts and shares take in part of that weight.", "The remaining notes are on the crystal's structure and ground state.", "The magnetic order is undecided, since the lowest states are too close to rank with confidence."]}, "run_times": {"this_property": ["Our DFT code, r²SCAN single point with density of states, 2 runs (6 atoms, 2,940-point k-mesh for the density of states, spin-polarised): 19 s (8×8×8 k-mesh) and 35 s (12×12×12 k-mesh) on 16 vCPUs."]}}